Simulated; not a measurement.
{"formula": "AsS2", "space_group": "P2_1", "property": "point defect", "of": {"defect": "P on S's site", "site": ["S", "2a", 0.3957, 0.8154, 0.2457]}, "method": {"name": "DD-RSH-CAM supercell at one k-point, with the atoms held where r²SCAN+rVV10 left them after a search in PBEsol, and corrected for its size", "program": "VASP 6.6.1, with our DFT code for the band gap and the permittivities, and pydefect 0.10.1 for the correction", "known_error": "Four deep acceptors' levels were 0.4 to 1.2 eV deeper than measured."}, "notes": ["Charges from +1 to −1 were calculated, in a supercell of 72 atoms whose images lie 10.0 Å apart. There, at one mean-value k-point, away from Γ, VASP relaxed ten defect structures with PBEsol, and then, with r²SCAN+rVV10, the best at each charge that the defect held. A relaxation stops, often at its first step in the second functional, once it is predicted to gain under 4 meV more in the first or 8 meV in the second, and that gain is counted. One that runs out of steps may have up to 50 meV left. The size correction (after Kumagai and Oba) uses a static permittivity of 7.4 to 13.7 by axis. Of three sites it is on the one that is lowest at a charge of −1, by 0.64 and 0.67 eV in PBEsol. Its other charges were started only there, and on another site its levels may differ. Of the eight sites that S has, only three were calculated.", "Only the nearest neighbours are listed, so longer bonds may be left out.", "The remaining notes are on the crystal's structure and ground state.", "The gap in r²SCAN+rVV10 is typically 20 to 30% too narrow, by our tests."], "caution": "The crystal's structure or ground state is in some doubt; see the notes after the results.", "structure": {"cell": {"a": 7.154, "b": 10.007, "c": 7.922, "beta": 106.16}, "sites": [["As", "2a", 0.0355, 0, 0.3759], ["As", "2a", 0.1107, 0.5092, 0.1562], ["As", "2a", 0.2676, 0.2839, 0.9375], ["As", "2a", 0.4055, 0.2906, 0.4684], ["S", "2a", 0.0509, 0.2848, 0.6594], ["S", "2a", 0.0532, 0.2877, 0.1117], ["S", "2a", 0.237, 0.9742, 0.6592], ["S", "2a", 0.2693, 0.0007, 0.2194], ["S", "2a", 0.3186, 0.5054, 0.9783], ["S", "2a", 0.3191, 0.5065, 0.4359], ["S", "2a", 0.3616, 0.7885, 0.6858], ["S", "2a", 0.3957, 0.8154, 0.2457]], "relaxed_in": "r²SCAN+rVV10", "starting_structure": "a calculated one from the Materials Project"}, "values": {"host_band_gap_eV": 2.28, "stable_charges": [1, -1], "further_charges_may_be_stable": true, "transition_levels": [{"charges": "+1/-1", "above_valence_band_eV": 0.92, "below_conduction_band_eV": 1.36}]}, "ground_state": {"method": "r²SCAN+rVV10", "program": "our DFT code", "energy_above_hull_meV_per_atom": 18, "magnetic_order": "none"}, "notes_on_the_results": {"notes": ["VASP then ran DD-RSH-CAM on three of the defect's structures and on the perfect cell, with the atoms held. Those are the states that were stable in r²SCAN or might become so, and the hybrid hasn't tested any other charge. The valence-band top is the perfect cell's highest level, moved by r²SCAN's step from its k-point to the true top, and the gap of 2.3 eV is DD-RSH-CAM's by our DFT code. DD-RSH-CAM's share of exact exchange falls from 100% at short range to 14% at long range, which is the inverse of the crystal's electronic permittivity, and is half way between at 0.4 Å.", "As the Fermi level rises through the gap, the defect's charge goes from +1 to −1. (+1/−1) lies 0.92 eV above the valence-band top and 1.36 eV below the conduction-band bottom. It takes more than one electron at once, but there the charge 0 lies 0.01 eV higher, so near that a negative U isn't shown.", "Counting from the valence-band top, the study from r²SCAN+rVV10's energies, in HSE06's gap of 2.1 eV, has (+1/−1) at 0.69 eV. That puts (+1/−1) 1.36 eV below HSE06's conduction-band bottom.", "At a charge of −1, it has 1 S at 2.11 Å and 2 As at 2.38 to 2.51 Å, where S had 1 S at 2.05 Å and 1 As at 2.33 Å. At a charge of +1, it has 2 S at 2.06 to 2.13 Å and 1 As at 2.34 Å, where S had 1 S at 2.05 Å and 1 As at 2.33 Å, and lies 1.2 Å off the site, and one As atom has moved 0.8 Å away from the defect's site.", "The remaining notes are on the crystal's structure and ground state.", "Only estimates put some other structures of this formula higher, so one may still be lower. They rest partly on a stored DFT result in ABINIT's r²SCAN, shifted by a fit to the scale of our DFT code's r²SCAN+rVV10, and partly on a structure that a learned potential relaxed, and DFT didn't."]}, "run_times": {"this_property": ["Our DFT code, r²SCAN DFPT permittivity and Born charges with their ground state (24 atoms, 40 k-points, 40-point k-mesh for the density and further k-points of its own for the field's response): 2.2 min on 16 vCPUs (AMD EPYC).", "Our DFT code, RPA@r²SCAN dielectric matrix at one q-point with its ground state (24 atoms, 2 k-points, 2,272 empty bands, 100 eV screening cutoff): 2.0 min on 16 vCPUs (AMD EPYC).", "Our DFT code, DD-RSH-CAM single point (24 atoms, 36 k-points): 4.0 min on 32 vCPUs (AMD EPYC).", "Our DFT code, r²SCAN single point (24 atoms, 20 k-points): 17 s on 4 vCPUs (AMD EPYC).", "Our DFT code, r²SCAN single point (24 atoms, 72 k-points): 19 s on 16 vCPUs (AMD EPYC).", "Our DFT code, r²SCAN single point with band energies, 2 runs (24 atoms): 12 s (40 k-points, bands at 4 k-points) and 29 s (20 k-points, bands at 69 k-points) on 16 vCPUs (AMD EPYC).", "Our DFT code, r²SCAN single point with band energies (24 atoms, 20 k-points, bands at 5 k-points): 25 s on 4 vCPUs (AMD EPYC).", "Our DFT code, HSE06 single point (24 atoms, 36 k-points): 2.6 min on 32 vCPUs (AMD EPYC).", "Our DFT code, r²SCAN DFPT Γ-point phonons, permittivity and Born charges with their ground state (24 atoms, 40 k-points, 40-point k-mesh for the density and further k-points of its own for the field's response): 3.9 min on 16 vCPUs (AMD EPYC).", "pydefect, finite-size charge corrections, 11 runs: 2 to 4 s each on 4 vCPUs, summing to 29 s.", "Its runs, timed or not, include those on the perfect crystal, and the semilocal search for the defect's structures."]}}